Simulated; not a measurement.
{"material": "La on GaSb(001)", "family": "semiconductors under one contact", "design": {"semiconductor": "GaSb", "face": "(001)", "contact": "La"}, "name": "La on GaSb(001)", "semiconductor": "GaSb", "semiconductor_face": "(001)", "contact": "La", "contact_structure": "fcc", "contact_space_group": "Fm-3m", "spin": "none, so any magnetic order is left out", "terminating_element": null, "segregated_element": null, "method": "Periodic cells of alternating semiconductor and contact, each with two interfaces and its own orientation of the contact, which takes the strain. The learned potential PET-MAD chose each cell's endings and arrangement. Our DFT code then relaxed all but the semiconductor's middle in r²SCAN (PAW, 480 eV). A barrier joins r²SCAN's Fermi level to the bulk's HSE06 band edges through the electrostatic potential in that middle, with spin–orbit coupling in the valence edge. It and the interface energy are means of the cell's two interfaces. The interface energy is against the bulk semiconductor and the strained contact, whose strain energy is the learned potential's, at the chemical potentials given, which are in the middle of any range that is left free, and against the pure element for any added atoms. That with no reservoir has each cell at the potentials that favour it least, of those that the two crystals allow. A relaxation has settled once its forces are under 0.12 eV/Å and the next step promises under 0.03 eV, or once they are under 0.35 eV/Å and two steps have gained under 0.03 eV.", "check_against_measurements": {"summary": "The calculated electron barriers were compared with 84 published values, for cleanly laid metals and a few silicides on 16 semiconductors, and their difference between two semiconductors under one contact was 0.42 eV off (root mean square), or 0.38 eV without two partly finished cases. Diamond, SiC, GaN and ZnO were then set aside, as their barriers had been 0.6 to 1.2 eV off in separate checks of changing the contact, and on the other eleven it was 0.30 eV off, against 0.58 eV for predicting none, with barriers that were 0.16 eV too low on average, and nearly 0.4 eV on ZnS, ZnTe and CdTe. The difference between two contacts on one III–V crystal was worse than predicting none, and so was that between two nitrides or other such compounds on Si or Ge. On Ge, counting a later comparison, six of the seven contacts that were calculated under 0.35 eV measure 0.49 to 0.60. The ordered alloys, InAs, GaSb, AlSb, AlP, BP, BAs, BeTe, CdSe, the polar faces of CdS, compound contacts on any of these but Si and Ge, hole barriers, interface energies and the effect of changing the face are unchecked.", "properties": {"electron barrier": {"bar": "missed, with an error in a change of 0.42 eV, against a bar of 0.40 and 1.50 for predicting no change, once two partly finished cases are counted", "least_change_taken_as_resolved": "0.45 eV"}}, "failed": {"a barrier's change between two contacts on one III–V crystal": "an error in a change of 0.22 eV, against a bar of 0.40 and 0.17 for predicting no change", "a barrier's change between two nitrides or other such compounds on Si or Ge": "an error in a change of 0.36 eV, against a bar of 0.40 and 0.26 for predicting no change"}}, "notes": ["every interface is clean and at 0 K; the search lets the outer 3 to 4 Å of each crystal mix, which for a reactive metal can take up most or all of the contact, as that may be only 11 Å thick", "the search is short and can miss the lowest arrangement, and the barriers have no image lowering or band bending", "the k-mesh is shifted to leave out the zone's centre, so states at a band's very edge aren't sampled; a negative barrier means that the Fermi level lies in the band, and its size is rough", "VASP supplied the band edges' small steps from the k-mesh to the true extrema, and the spin–orbit shift"], "caution": "Some of these results are doubtful; see the notes after them.", "electron_barrier_eV": 0.05, "hole_barrier_eV": 0.49, "hse06_band_gap_eV": 0.54, "interface_energy_J_per_m2": -3.14, "interface_energy_with_no_reservoir_J_per_m2": -2.96, "values_are": "means over the cells", "cells_without_a_result": 0, "barrier_standard_error_eV": 0.1, "barrier_standard_error_is": "from the 0.14 eV by which such a contact's cells usually scatter", "chemical_potentials_against_the_elements_eV": {"Ga": -0.23, "Sb": -0.23, "La": 0.0}, "cells": [{"contact_face": "(111)", "contact_strains_percent": [-1.6, -5.3], "area_angstrom2": 56.4, "formula": "Ga23La25Sb29", "electron_barrier_eV": -0.03, "hole_barrier_eV": 0.57, "interface_energy_J_per_m2": -3.16, "rough_electron_barriers_at_the_semiconductors_upper_and_lower_faces_from_the_field_in_its_middle_eV": [-0.16, 0.1], "k_mesh": [6, 4, 1], "largest_force_eV_per_angstrom": 0.1, "relaxation_settled": true, "thickest_mixed_layer_angstrom": 5.6, "contact_atoms": 25, "contact_atoms_over_3.6_angstrom_from_the_semiconductors": 5, "structure_from_the_learned_potential": {"lattice_angstrom": [[4.336, 4.336, 0.0], [-8.672, 4.336, 0.0], [-4.68, 0.312, 41.048]], "species": ["Sb", "Sb", "Sb", "La", "La", "La", "Ga", "Sb", "Sb", "Ga", "Ga", "La", "La", "Sb", "Sb", "Sb", "Ga", "Ga", "Ga", "Sb", "Sb", "Sb", "Ga", "Ga", "Ga", "Sb", "Sb", "Sb", "Ga", "Ga", "Ga", "Sb", "Sb", "Sb", "Ga", "Ga", "Ga", "Sb", "Sb", "Sb", "Ga", "Ga", "Ga", "Sb", "Sb", "Sb", "Ga", "Ga", "Ga", "Sb", "Sb", "Sb", "La", "La", "Ga", "Ga", "La", "La", "La", "Sb", "Sb", "Sb", "La", "La", "La", "La", "La", "La", "La", "La", "La", "La", "La", "La", "La", "La", "La"], "cartesian_positions_angstrom": [[-2.573, 6.452, -16.914], [1.896, 1.936, -16.201], [-2.273, 1.958, -16.589], [-0.24, 4.284, -15.289], [-4.508, 8.45, -15.009], [-4.504, 4.131, -15.196], [-2.566, 1.928, -13.813], [-2.353, 6.226, -13.566], [-6.73, 5.663, -13.09], [1.504, 3.969, -12.595], [-1.348, 3.709, -12.489], [-4.396, 2.219, -11.286], [-4.358, 6.634, -11.046], [-6.515, 4.498, -10.102], [2.166, 4.58, -10.041], [-2.176, 4.399, -9.985], [0.036, 4.262, -8.477], [-8.632, 4.427, -8.451], [-4.427, 4.286, -8.401], [-4.33, 6.521, -6.951], [-0.002, 2.179, -6.878], [-0.004, 6.444, -6.909], [-2.168, 2.168, -5.366], [-2.168, 6.504, -5.366], [2.168, 2.168, -5.366], [-2.168, 4.336, -3.833], [-6.504, 4.336, -3.833], [2.168, 4.336, -3.833], [4.336, 4.336, -2.3], [0.0, 4.336, -2.3], [-4.336, 4.336, -2.3], [0.0, 2.168, -0.766], [0.0, 6.504, -0.766], [-4.336, 6.504, -0.766], [-2.168, 6.504, 0.766], [2.168, 2.168, 0.766], [-2.168, 2.168, 0.766], [-6.504, 4.336, 2.3], [2.168, 4.336, 2.3], [-2.168, 4.336, 2.3], [0.0, 4.336, 3.833], [-4.336, 4.336, 3.833], [0.0, 0.0, 3.833], [0.0, 6.504, 5.366], [-4.336, 6.504, 5.366], [0.0, 2.168, 5.366], [2.141, 2.114, 6.876], [-2.144, 2.233, 6.888], [-2.162, 6.453, 6.918], [2.133, 4.346, 8.397], [-6.537, 4.325, 8.559], [-2.093, 4.296, 8.642], [-4.376, 6.507, 9.41], [0.033, 6.486, 9.523], [-0.159, 0.925, 9.964], [0.195, 3.336, 10.153], [-2.038, 4.282, 12.113], [-6.613, 4.461, 11.939], [2.223, 4.437, 12.298], [-4.424, 2.297, 12.984], [-4.323, 6.435, 12.776], [0.104, 2.225, 13.468], [-1.487, 1.721, 16.185], [-6.354, 6.562, 15.765], [-3.916, 4.409, 15.56], [-0.185, 4.715, 15.807], [-2.637, 7.401, 15.378], [-2.727, 2.307, 18.929], [0.58, 2.985, 19.209], [-5.597, 4.436, 18.795], [-2.246, 5.648, 18.944], [-4.638, 8.181, 18.527], [-0.362, 6.896, 22.095], [-1.538, 3.865, 22.409], [-7.598, 4.592, 21.923], [-4.666, 6.119, 21.953], [2.064, 4.731, 22.088]]}, "structure_relaxed_in_r2scan": {"lattice_angstrom": [[4.336, 4.336, 0.0], [-8.672, 4.336, 0.0], [-4.733, 0.046, 41.047]], "species": ["Sb", "Sb", "Sb", "La", "La", "La", "Ga", "Sb", "Sb", "Ga", "Ga", "La", "La", "Sb", "Sb", "Sb", "Ga", "Ga", "Ga", "Sb", "Sb", "Sb", "Ga", "Ga", "Ga", "Sb", "Sb", "Sb", "Ga", "Ga", "Ga", "Sb", "Sb", "Sb", "Ga", "Ga", "Ga", "Sb", "Sb", "Sb", "Ga", "Ga", "Ga", "Sb", "Sb", "Sb", "Ga", "Ga", "Ga", "Sb", "Sb", "Sb", "La", "La", "Ga", "Ga", "La", "La", "La", "Sb", "Sb", "Sb", "La", "La", "La", "La", "La", "La", "La", "La", "La", "La", "La", "La", "La", "La", "La"], "cartesian_positions_angstrom": [[-2.378, 6.701, -16.865], [1.871, 2.208, -16.53], [-2.313, 2.307, -16.508], [-0.235, 4.509, -15.332], [-4.526, 8.701, -15.214], [-4.619, 4.407, -15.264], [-2.611, 2.168, -13.805], [-2.439, 6.259, -13.569], [-6.865, 5.754, -13.069], [1.522, 4.131, -12.644], [-1.232, 3.772, -12.456], [-4.496, 2.484, -11.354], [-4.465, 6.88, -11.224], [-6.503, 4.65, -10.008], [2.081, 4.809, -10.04], [-2.199, 4.596, -10.022], [-0.008, 4.268, -8.497], [-8.699, 4.458, -8.462], [-4.429, 4.262, -8.36], [-4.33, 6.528, -6.959], [-0.014, 2.188, -6.87], [0.008, 6.411, -6.873], [-2.168, 2.168, -5.366], [-2.168, 6.504, -5.366], [2.168, 2.168, -5.366], [-2.168, 4.336, -3.833], [-6.504, 4.336, -3.833], [2.168, 4.336, -3.833], [4.336, 4.336, -2.3], [0.0, 4.336, -2.3], [-4.336, 4.336, -2.3], [0.0, 2.168, -0.766], [0.0, 6.504, -0.766], [-4.336, 6.504, -0.766], [-2.168, 6.504, 0.766], [2.168, 2.168, 0.766], [-2.168, 2.168, 0.766], [-6.504, 4.336, 2.3], [2.168, 4.336, 2.3], [-2.168, 4.336, 2.3], [0.0, 4.336, 3.833], [-4.336, 4.336, 3.833], [0.0, 0.0, 3.833], [0.0, 6.504, 5.366], [-4.336, 6.504, 5.366], [0.0, 2.168, 5.366], [2.138, 2.106, 6.887], [-2.125, 2.173, 6.913], [-2.174, 6.362, 6.898], [2.081, 4.298, 8.477], [-6.515, 4.285, 8.497], [-2.034, 4.218, 8.657], [-4.315, 6.404, 9.466], [-0.014, 6.458, 9.579], [-0.065, 0.78, 9.79], [0.087, 3.118, 10.363], [-2.172, 4.414, 12.028], [-6.623, 4.456, 11.927], [2.251, 4.513, 12.073], [-4.422, 2.288, 12.981], [-4.387, 6.508, 12.962], [0.092, 2.402, 13.254], [-1.1, 1.174, 15.909], [-6.355, 6.42, 15.708], [-3.779, 4.093, 15.639], [-0.143, 4.694, 15.765], [-2.532, 7.294, 15.605], [-2.988, 1.986, 18.819], [0.509, 2.748, 18.774], [-5.526, 4.482, 18.822], [-2.119, 5.396, 18.972], [-4.652, 7.955, 18.651], [-0.616, 6.888, 21.949], [-1.462, 3.387, 21.892], [-7.728, 4.704, 21.883], [-4.604, 6.009, 21.98], [1.795, 4.52, 21.778]]}}, {"contact_face": "(100)", "contact_strains_percent": [3.8, 3.8], "area_angstrom2": 75.2, "formula": "Ga33La27Sb39", "electron_barrier_eV": 0.13, "hole_barrier_eV": 0.41, "interface_energy_J_per_m2": -3.11, "rough_electron_barriers_at_the_semiconductors_upper_and_lower_faces_from_the_field_in_its_middle_eV": [0.27, -0.01], "k_mesh": [4, 4, 1], "largest_force_eV_per_angstrom": 0.054, "relaxation_settled": true, "thickest_mixed_layer_angstrom": 7.5, "contact_atoms": 27, "contact_atoms_over_3.6_angstrom_from_the_semiconductors": 0, "structure_from_the_learned_potential": {"lattice_angstrom": [[8.672, 0.0, 0.0], [0.0, 8.672, 0.0], [-4.239, 2.76, 40.053]], "species": ["Sb", "Sb", "Sb", "La", "La", "La", "La", "La", "Sb", "Sb", "Sb", "La", "Ga", "Ga", "Ga", "La", "Ga", "La", "Sb", "Sb", "Sb", "Sb", "Ga", "Ga", "Ga", "Ga", "Sb", "Sb", "Sb", "Sb", "Ga", "Ga", "Ga", "Ga", "Sb", "Sb", "Sb", "Sb", "Ga", "Ga", "Ga", "Ga", "Sb", "Sb", "Sb", "Sb", "Ga", "Ga", "Ga", "Ga", "Sb", "Sb", "Sb", "Sb", "Ga", "Ga", "Ga", "Ga", "Sb", "Sb", "Sb", "Sb", "Ga", "Ga", "Ga", "Ga", "Sb", "Sb", "Sb", "Sb", "Ga", "Ga", "Ga", "La", "Ga", "La", "La", "La", "Sb", "Sb", "Sb", "La", "La", "Sb", "La", "La", "La", "Sb", "Ga", "La", "La", "La", "La", "La", "La", "La", "La", "La", "La"], "cartesian_positions_angstrom": [[4.449, 5.222, -17.587], [2.128, 0.174, -17.61], [6.572, 1.443, -16.947], [8.185, 6.683, -16.779], [1.583, 3.456, -16.666], [4.343, 8.31, -15.404], [5.425, 3.666, -14.903], [0.042, 0.467, -14.703], [2.123, 6.32, -14.386], [2.754, 2.102, -13.898], [6.545, 6.49, -13.906], [0.438, 4.283, -12.704], [6.922, 2.025, -12.345], [0.943, 7.407, -12.186], [0.816, 1.272, -11.878], [4.184, 6.476, -11.476], [7.456, 6.572, -11.356], [4.085, 2.127, -10.958], [6.579, 4.234, -10.2], [6.552, 0.102, -10.172], [2.176, 4.456, -9.988], [2.095, 8.505, -9.938], [4.376, 4.392, -8.479], [4.411, 8.638, -8.451], [-0.011, 4.332, -8.457], [8.595, -0.01, -8.383], [4.361, 6.507, -6.903], [4.352, 2.184, -6.956], [-0.034, 6.482, -6.907], [-0.003, 2.18, -6.914], [6.504, 2.168, -5.366], [6.504, 6.504, -5.366], [2.168, 2.168, -5.366], [2.168, 6.504, -5.366], [6.504, 4.336, -3.833], [6.504, 8.672, -3.833], [2.168, 4.336, -3.833], [2.168, 8.672, -3.833], [0.0, 0.0, -2.3], [0.0, 4.336, -2.3], [4.336, 0.0, -2.3], [4.336, 4.336, -2.3], [0.0, 2.168, -0.766], [0.0, 6.504, -0.766], [4.336, 2.168, -0.766], [4.336, 6.504, -0.766], [2.168, 6.504, 0.766], [2.168, 2.168, 0.766], [6.504, 6.504, 0.766], [6.504, 2.168, 0.766], [2.168, 8.672, 2.3], [2.168, 4.336, 2.3], [6.504, 8.672, 2.3], [6.504, 4.336, 2.3], [4.336, 4.336, 3.833], [4.336, 0.0, 3.833], [0.0, 4.336, 3.833], [0.0, 0.0, 3.833], [4.336, 6.504, 5.366], [4.336, 2.168, 5.366], [0.0, 6.504, 5.366], [0.0, 2.168, 5.366], [6.486, 2.017, 6.906], [6.498, 6.58, 6.88], [2.181, 2.004, 6.919], [2.175, 6.555, 6.877], [6.571, 4.322, 8.322], [2.235, 4.307, 8.343], [6.504, 8.588, 8.729], [2.16, 8.548, 8.728], [4.449, 5.149, 9.721], [-0.008, 7.141, 9.939], [0.04, 4.417, 9.916], [4.356, 2.15, 10.182], [4.363, 7.708, 10.364], [8.634, 1.226, 11.189], [2.262, 5.606, 11.55], [6.594, 5.646, 11.705], [2.23, 2.77, 12.715], [6.257, 2.229, 13.028], [0.456, 7.294, 13.405], [3.567, 0.093, 13.526], [8.448, 4.156, 14.735], [5.196, 6.172, 14.543], [7.183, -0.012, 15.416], [4.143, 3.267, 15.266], [2.323, 6.98, 16.149], [1.338, 1.487, 16.372], [8.481, 5.731, 17.45], [3.993, 0.862, 18.454], [0.397, 8.313, 19.012], [5.555, 6.129, 17.887], [2.171, 4.039, 18.226], [7.16, 2.82, 18.29], [1.196, 1.974, 20.943], [6.165, 0.183, 20.606], [3.004, 6.817, 20.905], [8.398, 5.117, 20.964], [4.3, 3.848, 20.516]]}, "structure_relaxed_in_r2scan": {"lattice_angstrom": [[8.672, 0.0, 0.0], [0.0, 8.672, 0.0], [-4.232, 2.85, 40.397]], "species": ["Sb", "Sb", "Sb", "La", "La", "La", "La", "La", "Sb", "Sb", "Sb", "La", "Ga", "Ga", "Ga", "La", "Ga", "La", "Sb", "Sb", "Sb", "Sb", "Ga", "Ga", "Ga", "Ga", "Sb", "Sb", "Sb", "Sb", "Ga", "Ga", "Ga", "Ga", "Sb", "Sb", "Sb", "Sb", "Ga", "Ga", "Ga", "Ga", "Sb", "Sb", "Sb", "Sb", "Ga", "Ga", "Ga", "Ga", "Sb", "Sb", "Sb", "Sb", "Ga", "Ga", "Ga", "Ga", "Sb", "Sb", "Sb", "Sb", "Ga", "Ga", "Ga", "Ga", "Sb", "Sb", "Sb", "Sb", "Ga", "Ga", "Ga", "La", "Ga", "La", "La", "La", "Sb", "Sb", "Sb", "La", "La", "Sb", "La", "La", "La", "Sb", "Ga", "La", "La", "La", "La", "La", "La", "La", "La", "La", "La"], "cartesian_positions_angstrom": [[4.388, 4.983, -17.777], [2.021, 0.046, -17.68], [6.509, 1.171, -17.178], [8.222, 6.544, -16.724], [1.572, 3.354, -16.75], [4.239, 8.16, -15.472], [5.494, 3.416, -15.079], [-0.02, 0.355, -14.841], [1.976, 6.161, -14.335], [2.666, 2.038, -14.029], [6.474, 6.334, -13.961], [0.156, 4.101, -12.682], [6.707, 1.69, -12.84], [0.725, 7.337, -12.224], [0.78, 1.239, -11.961], [4.098, 6.406, -11.64], [7.255, 6.496, -11.316], [4.092, 2.125, -11.187], [6.478, 4.194, -10.068], [6.495, 0.111, -10.193], [2.145, 4.382, -10.034], [2.148, 8.438, -10.024], [4.289, 4.371, -8.448], [4.379, 8.629, -8.441], [-0.019, 4.356, -8.466], [8.632, 0.004, -8.474], [4.347, 6.498, -6.88], [4.344, 2.168, -6.921], [-0.022, 6.515, -6.916], [-0.001, 2.176, -6.931], [6.504, 2.168, -5.366], [6.504, 6.504, -5.366], [2.168, 2.168, -5.366], [2.168, 6.504, -5.366], [6.504, 4.336, -3.833], [6.504, 8.672, -3.833], [2.168, 4.336, -3.833], [2.168, 8.672, -3.833], [0.0, 0.0, -2.3], [0.0, 4.336, -2.3], [4.336, 0.0, -2.3], [4.336, 4.336, -2.3], [0.0, 2.168, -0.766], [0.0, 6.504, -0.766], [4.336, 2.168, -0.766], [4.336, 6.504, -0.766], [2.168, 6.504, 0.766], [2.168, 2.168, 0.766], [6.504, 6.504, 0.766], [6.504, 2.168, 0.766], [2.168, 8.672, 2.3], [2.168, 4.336, 2.3], [6.504, 8.672, 2.3], [6.504, 4.336, 2.3], [4.336, 4.336, 3.833], [4.336, 0.0, 3.833], [0.0, 4.336, 3.833], [0.0, 0.0, 3.833], [4.336, 6.504, 5.366], [4.336, 2.168, 5.366], [0.0, 6.504, 5.366], [0.0, 2.168, 5.366], [6.474, 1.962, 6.917], [6.502, 6.572, 6.9], [2.196, 1.878, 6.955], [2.166, 6.518, 6.911], [6.637, 4.295, 8.294], [2.214, 4.241, 8.332], [6.547, 8.558, 8.726], [2.082, 8.419, 8.828], [4.485, 4.994, 9.674], [-0.103, 6.766, 10.13], [0.061, 4.034, 10.0], [4.286, 1.992, 10.201], [4.388, 7.563, 10.314], [8.548, 0.858, 11.263], [2.336, 5.411, 11.578], [6.542, 5.222, 11.846], [2.166, 2.574, 12.779], [6.203, 2.016, 13.109], [0.441, 6.966, 13.498], [3.462, -0.143, 13.528], [8.455, 3.926, 14.841], [5.122, 5.995, 14.671], [7.142, -0.168, 15.42], [4.126, 3.069, 15.383], [2.174, 6.701, 16.344], [1.31, 1.259, 16.39], [8.364, 5.502, 17.683], [3.799, 0.742, 18.617], [0.373, 8.2, 19.177], [5.537, 6.178, 17.985], [2.173, 3.872, 18.226], [7.257, 2.558, 18.24], [1.224, 1.81, 21.124], [6.117, 0.149, 20.856], [3.019, 6.672, 21.186], [8.346, 4.945, 21.065], [4.311, 3.732, 20.637]]}}], "notes_on_the_results": {"notes": ["in cells 1 and 2 the two interfaces together are rich in the semiconductor's anions, as the search could choose among a face's endings and add atoms; a real contact with fewer to draw on could have another barrier", "in cell 2 none of the contact's atoms is clear of the semiconductor's, so the Fermi level is the reacted layer's, which needn't be a metal", "at electron barriers under 0.20 eV the Fermi level is inside r²SCAN's own conduction band, whose electrons may hold the barrier up", "in all of its cells the two crystals have mixed, so the interface isn't abrupt: the barrier there is that of the mixed layer found, and not of the contact's own crystal and face, and the interface energy includes the heat of that reaction, as far as this thin cell and short search let it go", "the search could add or remove atoms at the chemical potentials given, as if from a reservoir, and the interface energy includes what that gained; had the two crystals been their only source, with pure elements left over, the same cells would give −2.96 J/m², or less if those elements reacted in turn", "the calculated gap is 0.2 to 0.4 eV narrower than the measured one"]}, "run_times": ["structure search with the learned potential PET-MAD, 2 runs (77 to 99 atoms): 536 to 673 s each on 16 vCPUs (AMD EPYC).", "r²SCAN relaxation in our DFT code, 2 runs (77 to 99 atoms): 359 to 448 s each on 16 vCPUs (AMD EPYC, Intel Xeon).", "r²SCAN single point in our DFT code (77 atoms): 637 s on 16 vCPUs (AMD EPYC).", "r²SCAN single point in our DFT code (99 atoms): 211 s on 16 vCPUs (AMD EPYC)."]}